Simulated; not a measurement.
{"formula": "Na4MgTeO6", "space_group": "C2", "property": "point defect", "of": {"defect": "Li on Mg's site"}, "method": {"name": "HSE06 supercell at one k-point, with the atoms held where r²SCAN left them after a search in PBEsol, and corrected for its size", "program": "VASP 6.6.1, with our DFT code for the band gap and the permittivities, and pydefect 0.10.1 for the correction", "known_error": "Only two deep acceptors' levels were checked, which were 0.06 and 0.13 eV deeper than measured; it binds localised holes less deeply than our study in r²SCAN, by up to 2 eV in the widest gaps."}, "notes": ["Charges from +3 to −1 were calculated, in a supercell of 96 atoms whose images lie 10.9 Å apart. There, at one mean-value k-point, away from Γ, VASP relaxed 16 defect structures with PBEsol, and then, with r²SCAN, the best at each charge that the defect held. A relaxation stops, often at its first step in the second functional, once it is predicted to gain under 4 meV more in the first or 8 meV in the second, and that gain is counted. One that runs out of steps may have up to 50 meV left. The size correction (after Kumagai and Oba) uses a static permittivity of 6.8 to 10.8 by axis.", "VASP then ran HSE06 on three of the defect's structures and on the perfect cell, with the atoms held. Those are the states that were stable in r²SCAN or might become so, and the hybrid hasn't tested any other charge. The valence-band top is the perfect cell's highest level, moved by r²SCAN's step from its k-point to the true top, and the gap of 4.6 eV is HSE06's by our DFT code. These values leave out spin–orbit coupling, which hardly changes the ground state's gap.", "This Li has no valence electron left to give once the defect's charge is −1, so at +1 the further holes are on the host's atoms. Only the nearest neighbours are listed, so longer bonds may be left out.", "The remaining notes are on the crystal's structure and ground state.", "The gap in r²SCAN is typically 20 to 30% too narrow, by our tests."], "caution": "Some of these results are doubtful; see the notes after them.", "values": {"host_band_gap_eV": 4.6, "stable_charges": [1, 0, -1], "further_charges_may_be_stable": true, "transition_levels": [{"charges": "+1/0", "above_valence_band_eV": 0.55, "below_conduction_band_eV": 4.05}, {"charges": "0/-1", "above_valence_band_eV": 1.11, "below_conduction_band_eV": 3.49}]}, "structure": {"cell": {"a": 5.449, "b": 9.397, "c": 5.67, "beta": 109.25}, "sites": [["Na", "2a", 0, 0, 0], ["Na", "2a", 0, 0.3177, 0], ["Na", "2a", 0, 0.6637, 0], ["Na", "2b", 0, 0.1597, 0.5], ["Mg", "2b", 0, 0.8273, 0.5], ["Te", "2b", 0, 0.4927, 0.5], ["O", "4c", 0.2001, 0.6477, 0.7077], ["O", "4c", 0.225, 0.4811, 0.296], ["O", "4c", 0.2361, 0.351, 0.709]], "relaxed_in": "r²SCAN", "starting_structure": "a guess, made by putting other elements into another crystal's structure, and relaxing or resizing it with learned potentials"}, "ground_state": {"method": "r²SCAN", "program": "our DFT code", "energy_above_hull_meV_per_atom": 0, "magnetic_order": "none"}, "notes_on_the_results": {"notes": ["As the Fermi level rises through the gap, the defect's charge goes from +1 to 0, then −1. (+1/0) lies 0.55 eV above the valence-band top and 4.05 eV below the conduction-band bottom. (0/−1) lies 1.11 eV above the valence-band top and 3.49 eV below the conduction-band bottom.", "Counting from the valence-band top, the study from r²SCAN's energies, in the same gap, has (0/−1) at 1.87 eV. That study's energy at a charge of 0 isn't plain r²SCAN's, whose self-interaction tends to spread a carrier. The trapped hole's energy is taken from its orbital, as calculated in the same structure without that carrier.", "At a charge of −1, it has 6 O at 2.16 to 2.27 Å, where Mg had 6 O at 2.13 to 2.16 Å. At a charge of 0, with one unpaired electron and 88% of the atoms' spin on two O, it has 5 O at 2.02 to 2.23 Å, where Mg had 6 O at 2.13 to 2.16 Å (of which 1 O is now 2.74 Å away), and lies 0.3 Å off the site. At a charge of +1, it has 6 O at 1.98 to 2.20 Å, where Mg had 6 O at 2.13 to 2.16 Å, and lies 0.4 Å off the site, and two O have formed a bond of 1.57 Å.", "With self-interaction taken out, the study in r²SCAN traps a hole 1.87 eV from the valence-band top, at a charge of 0. Methods can differ by half an eV or more on such a carrier, even on one structure.", "No starting structure put a second hole into the first one's distortion, so a state with two may lie lower than any here, which would deepen its level or add one.", "In the study in r²SCAN, the last hole at a charge of +1 is bound hardly more deeply, if at all, than one that traps itself in the perfect crystal, which gains 1.04 eV with its self-interaction avoided. So it may belong or pass to the host, and that charge may not be stable. HSE06 often makes so wide a gap too narrow, by a few tenths of an eV or, in the widest, by over 2 eV, so levels may lie further from one edge or both than is given, and one just inside the true gap may be missed.", "Another form of this crystal is 1 meV per atom lower, so this one may be unstable to a distortion that this supercell can't hold."]}, "run_times": {"this_property": ["Our DFT code, r²SCAN single point (12 atoms, 84 k-points): 12 s on 4 vCPUs (Intel Xeon).", "Our DFT code, HSE06 single point with band energies (12 atoms, 36 k-points, bands at 1 k-point): 48 s on 16 vCPUs (Intel Xeon).", "Our DFT code, r²SCAN single point with band energies (12 atoms, 135 k-points, bands at 4 k-points): 17 s on 4 vCPUs (Intel Xeon).", "Our DFT code, r²SCAN DFPT Γ-point phonons, permittivity and Born charges with their ground state (12 atoms, 84 k-points, further k-points of its own for the field's response): 41 s on 16 vCPUs (Intel Xeon).", "pydefect, finite-size charge corrections, 28 runs: 2 to 4 s each on 4 vCPUs, summing to 65 s.", "Its runs, timed or not, include those on the perfect crystal, and the semilocal search for the defect's structures."]}}